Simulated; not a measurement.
{"title": "Cd dissolved in Rh", "series": ["Cd in elemental metals, on the host's site", "Guests in Rh, on the host's site"], "method": "Plane-wave PAW DFT in our DFT code, in a neutral periodic cell of the ideal crystal, of fixed size, at 0 K, with no zero-point energy or spin–orbit coupling. The learned potential PET-OMat-S 1.0 proposed starting structures, and gives none of the values. r²SCAN relaxed them with quicker settings: a 2×2×2 k-mesh, a smearing of 0.2 eV, coarser grids, larger cores for a host's late metals, and plane waves that fade out around 390 eV. r²SCAN's energies are single points at those structures, on a 6×6×6 mesh (interpolated from a coarser one) with that cutoff at 450 eV and a search for lower electronic and magnetic states, and are extrapolated from a smearing of 0.1 eV to none. PBEsol, RPBE and optB86b-vdW gave single points on the coarse mesh, with spin only where r²SCAN has moments and with those structures stretched to each one's own lattice, and take r²SCAN's correction for the mesh.", "definitions": "A solution energy is that of putting one guest atom in the crystal, and is positive where that costs energy. The guest comes from hexagonal close-packed Cd. A removed host atom joins the host. A relaxation volume is by how much the defect would swell a free crystal, from the cell's pressure. The strain energy is roughly what that swelling would take off the solution energy, and hasn't been taken off. A route's highest saddle includes the making of any vacancy, and so is its activation energy in equilibrium, along its easiest direction. Routes and sites that aren't listed aren't compared, and may be lower.", "known_errors": "These solution energies haven't been checked against measurements. In metals, solutes' activation energies by vacancies were on average 6% off the measured ones, and their differences 74%. That misses our mark for the differences. In tests, a final mesh 1.6 times as dense moved 9 solution energies by 0.03 eV on average (0.9% of their size, and 0.06 eV at most). Cells of twice the size moved 15 solution energies by 0.05 eV on average (1.4% of their size, and 0.19 eV at most). VASP in our DFT code's place moved 9 solution energies by 0.01 eV on average (0.3% of their size, and 0.03 eV at most).", "host": {"name": "Rh", "structure": "face-centred cubic", "space_group": "Fm-3m (225)", "r²SCAN lattice constants, Å": [3.801, 3.801, 3.801], "r²SCAN bulk modulus, GPa": 280, "supercell": "108 sites, at least 11.4 Å from their images"}, "sites": {"on the Rh site": {"solution energy, eV": {"r²SCAN": 0.36, "PBEsol": 0.51, "RPBE": 0.47, "optB86b-vdW": 0.44}, "agreement": "r²SCAN, PBEsol, RPBE and optB86b-vdW put it from 0.36 to 0.51 eV, a spread of 42% of r²SCAN's value.", "in r²SCAN": {"guest's nearest atoms' distances, Å": {"Rh": [2.74, 2.74, 2.74, 2.74, 2.74, 2.74, 2.74, 2.74, 2.74, 2.74, 2.74, 2.74]}, "guest's Bader charge, e": 0.45, "guest's Bader volume, Å³": 13.1, "guest's moment, μB": 0.0, "relaxation volume, Å³": 4.8, "those distances in the perfect crystal, Å": {"Rh": [2.69, 2.69, 2.69, 2.69, 2.69, 2.69, 2.69, 2.69, 2.69, 2.69, 2.69, 2.69]}, "guest's distance from the site, Å": 0.0, "largest move of a host atom, Å": 0.05, "strain energy of the fixed cell, eV": 0.01, "atoms around the guest (x y z from it, Å)": "Rh 1.94 1.94 0.00; Rh 1.94 0.00 1.94; Rh 0.00 1.94 1.94; Rh 1.94 0.00 -1.94; Rh 0.00 1.94 -1.94; Rh 1.94 -1.94 0.00; Rh -1.94 1.94 0.00; Rh 0.00 -1.94 1.94; Rh -1.94 0.00 1.94; Rh -1.94 0.00 -1.94; Rh 0.00 -1.94 -1.94; Rh -1.94 -1.94 0.00"}}}, "compared": {"each route's highest saddle over the guest on its lowest site, eV": {"by vacancies": {"r²SCAN": 3.45, "PBEsol": 3.91, "RPBE": 3.19, "optB86b-vdW": 3.64}}}, "run_times": ["r²SCAN relaxation of the perfect supercell, in our DFT code (108 atoms): 53 s on 16 vCPUs (AMD EPYC).", "r²SCAN single points at the full cutoff, on the fine mesh with a search for lower electronic states, and on the coarse mesh, in our DFT code (108 atoms): 690 s on 16 vCPUs (AMD EPYC).", "single points in PBEsol, RPBE, optB86b-vdW, in our DFT code (108 atoms): 174 s on 8 vCPUs (AMD EPYC).", "relaxations of a reference crystal or molecule in each functional, in our DFT code, 4 runs (1 to 2 atoms): 6 to 22 s each on 8 vCPUs (AMD EPYC, Intel Xeon 6975P-C, Intel Xeon Platinum 8488C).", "a search for single sites' forms with the learned potential PET-OMat-S 1.0, which only proposes structures (108 atoms): 47 s on 4 vCPUs (AMD EPYC).", "r²SCAN relaxations of one site, in our DFT code (108 atoms): 76 s on 8 vCPUs (AMD EPYC 9755).", "r²SCAN single points at the full cutoff, on the fine mesh with a search for lower electronic states, and on the coarse mesh, in our DFT code (108 atoms): 37 s on one H100.", "single points in PBEsol, RPBE, optB86b-vdW, in our DFT code (108 atoms): 14 s on one H100."]}